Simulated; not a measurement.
{"formula": "SmCr4Al8", "space_group": "I4/mmm", "property": "electric field gradients and quadrupole couplings", "method": {"name": "r²SCAN", "program": "our DFT code", "known_error": "In our tests on 74 crystals, none a known magnet or with a U, 83 quadrupole couplings lay typically 10% from the measured ones, but small ones can be far off, and in four salts with nearly degenerate d orbitals Fe's Mössbauer splittings were mostly 1.6 to 3 times too large."}, "notes": ["The gradients are for atoms at rest. Vzz is the tensor's principal value of largest size. A coupling is the size of eQVzz/h, for the isotope's tabulated quadrupole moment Q (Stone, IAEA, INDC(NDS)-0833, 2021). A site's number counts its element's sites in the structure's order.", "The gradients are those of the magnetic state, whose order, uneven filling of the orbitals or slight distortion can give a site a gradient or an asymmetry that the structure's symmetry forbids. Where it makes a site's atoms differ, the largest is given. An NQR line leaves out the hyperfine field of that order, which would split it.", "In our tests on five metals of lanthanides with 4f in the core, each relaxed in both codes, our DFT code's and VASP's gradients at atoms other than the lanthanide and Pt differed by up to a quarter, and small ones and their asymmetries by more.", "Any hyperfine field from the 4f moments of Sm is left out.", "The remaining notes are on the crystal's structure and ground state.", "Sm is calculated as trivalent, with its 4f electrons held in the core, so their moment and levels are left out. Its PAW file is pslibrary's, regenerated with an added f projector that was set by agreement with VASP.", "r²SCAN can give a metal moments that are too large, or that the real one lacks, and can choose the wrong order."], "caution": "Some of these results are doubtful; see the notes after them.", "structure": {"cell": {"a": 9.058, "c": 5.201}, "sites": [["Sm", "2a", 0, 0, 0], ["Cr", "8f", 0.25, 0.25, 0.25], ["Al", "8i", 0.3497, 0, 0], ["Al", "8j", 0.2734, 0.5, 0]], "relaxed_in": "r²SCAN", "starting_structure": "a calculated one from the Materials Project"}, "values": {"sites": {"Sm": {"Vzz_1e21_V_per_m2": null}, "Cr": {"Vzz_1e21_V_per_m2": -3.09, "asymmetry": 0.37, "isotope": "53Cr", "quadrupole_coupling_size_MHz": 11.2, "highest_NQR_line_MHz": 5.73}, "Al1": {"Vzz_1e21_V_per_m2": 1.91, "asymmetry": 0.48, "Vzz_axis": "along c", "isotope": "27Al", "quadrupole_coupling_size_MHz": 6.79, "highest_NQR_line_MHz": 1.95}, "Al2": {"Vzz_1e21_V_per_m2": 2.75, "asymmetry": 0.68, "Vzz_axis": "at right angles to c", "isotope": "27Al", "quadrupole_coupling_size_MHz": 9.73, "highest_NQR_line_MHz": 2.71}}}, "ground_state": {"method": "r²SCAN", "program": "our DFT code", "energy_above_hull_meV_per_atom": 0, "magnetic_order_without_4f_moments": "antiferromagnetic"}, "notes_on_the_results": {"notes": ["In 10²¹ V/m², Vzz comes out as +9.31 (asymmetry 0.00) at Sm. That isn't given as a value, since the 4f electrons are frozen as a round shell, which leaves out their own gradient.", "By Löwdin's projections, Al1's p orbital along the axis of Vzz holds 0.66 electrons, and the two across it 0.80 each on average; Al2's p orbital along the axis of Vzz holds 0.67 electrons, and the two across it 0.83 each on average. These counts move charge from anions to cations, so they compare only between sites with like neighbours, and to about 0.03 electron. In our tests an imbalance of under 0.2 electron followed the gradient poorly.", "At Cr, a coarser mesh of k-points may change the gradient by up to a quarter, or by 0.04 × 10²¹ V/m² where it is small."]}, "run_times": {"this_property": ["Our DFT code, r²SCAN single point with electric field gradients, 2 runs (26 atoms, spin-polarised): 18 s (128 k-points) and 19 s (250 k-points) on 16 vCPUs (AMD EPYC).", "Our DFT code, r²SCAN single point (26 atoms, 250 k-points, spin-polarised): 45 s on 16 vCPUs (AMD EPYC).", "Together these used 22 vCPU-minutes."]}}